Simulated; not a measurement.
{"formula": "Cs2Rb4Au2O", "space_group": "I4/mmm", "property": "relaxed structure and formation energy", "method": {"name": "r²SCAN", "program": "our DFT code", "known_error": "On alloys and other crystals with few anions or none in our tests, it missed measured formation enthalpies by 0.05 eV per atom and volumes by 1.5% on average. Its competing phases and elements may have used any of our builds. Put on one zero, their energies agreed within 0.13 meV per atom in nine of ten, but about one magnetic run in fifty ended in another state."}, "notes": ["A learned potential took the relaxation's first steps, and DFT finished it. No distortion of lower symmetry was looked for, except any that an order of spins or orbitals brings, so the crystal may be unstable against one.", "The values with spin–orbit coupling rest on a further run, with no atom moved. All the others leave it out. In our tests on six compounds, our DFT code and VASP differed by 0.01 eV per atom on average in the coupling's effect on the formation energy.", "The hull is built from a list of measured and predicted phases of these elements, in the same method. Most of those were relaxed by a learned potential and then loosely by DFT, which in a few left the potential's cell as it was.", "In our tests the cohesive energies of 22 transition metals missed by 0.4 eV per atom on average, and a compound carries its elements' errors in proportion.", "The states at the Fermi level are averaged over about 0.1 eV.", "The formation energy is relative to bcc Cs, bcc Rb, fcc Au and O₂ molecules.", "Our list of phases has no other structure of this formula, so none was compared."], "values": {"formation_energy_eV_per_atom": -0.475, "energy_above_hull_meV_per_atom": 65, "cohesive_energy_eV_per_atom": 2.04, "band_gap_eV": 0.0, "states_at_fermi_level_per_eV_per_atom": 0.66, "unenhanced_sommerfeld_coefficient_mJ_per_K2_per_mol_of_atoms": 1.55, "density_g_per_cm3": 4.54, "volume_Å3_per_atom": 41.39, "magnetic_order": "none", "formation_energy_with_spin_orbit_eV_per_atom": -0.457, "band_gap_with_spin_orbit_eV": 0.0, "states_at_fermi_level_with_spin_orbit_per_eV_per_atom": 0.67, "dimensions_of_bonding": 3, "is_polar": false, "nearest_neighbours_Å": {"Rb–O": 2.67, "Cs–O": 2.76, "Cs–Au": 4.0}, "neighbours": {"Cs": "1 O at 2.76 Å, 4 Rb at 3.84 Å and 4 Au at 4.00 Å", "Rb": "1 O at 2.67 Å, 2 Rb at 3.77 Å, 2 Cs at 3.84 Å and 4 Au at 4.06 Å", "Au": "4 Cs at 4.00 Å and 8 Rb at 4.06 Å [cuboctahedron]", "O": "4 Rb at 2.67 Å and 2 Cs at 2.76 Å [ORb₄Cs₂ octahedron]"}, "lowest_mixture_of_other_formulas": [{"formula": "Rb9O2", "space_group": "P2_1/m", "share_of_atoms": 0.389, "formation_energy_eV_per_atom": -0.607, "structure_is_from": "the Materials Project"}, {"formula": "Cs2Rb3Au4", "space_group": "P2_1/c", "share_of_atoms": 0.318, "formation_energy_eV_per_atom": -0.323, "structure_is_from": "Alexandria"}, {"formula": "Cs3AuO", "space_group": "P6_3/mmc", "share_of_atoms": 0.202, "formation_energy_eV_per_atom": -0.85, "structure_is_from": "the Materials Project"}, {"formula": "Cs3Rb2Au4", "space_group": "P2_1/c", "share_of_atoms": 0.091, "formation_energy_eV_per_atom": -0.333, "structure_is_from": "our own calculations"}], "energy_above_that_mixture_meV_per_atom": 65}, "structure": {"cell": {"a": 7.988, "c": 11.677}, "sites": [["Cs", "4e", 0, 0, 0.2361], ["Rb", "8h", 0.2362, 0.2362, 0], ["Au", "4d", 0, 0.5, 0.25], ["O", "2a", 0, 0, 0]], "relaxed_in": "r²SCAN", "before_relaxation": {"source": "a calculated one from the Alexandria database", "space_group": "I4/mmm", "cell": {"a": 8.187, "c": 11.984}, "sites": [["Cs", "4e", 0, 0, 0.2348], ["Rb", "8h", 0.235, 0.235, 0], ["Au", "4d", 0, 0.5, 0.25], ["O", "2a", 0, 0, 0]]}}, "notes_on_the_results": {"notes": ["No moments survive from a start with parallel spins."]}, "run_times": {"relaxation_and_ground_state": ["The learned potential PET-MAD, first guess at the structure, which DFT may not use (9 atoms): 9 s on 4 vCPUs (AMD EPYC).", "Our DFT code, r²SCAN single point, 3 runs (9 atoms): from 13 s (5×5×5 k-mesh, light settings) to 22 s (5×5×5 k-mesh, spin-polarised, light settings) on 4 vCPUs (Intel Xeon), summing to 53 s.", "Our DFT code, r²SCAN relaxation, 2 runs (9 atoms): 12 s (6×6×6 k-mesh, 4 steps) and 14 s (5×5×5 k-mesh, 5 steps) on 16 vCPUs (Intel Xeon).", "Our DFT code, r²SCAN single point with band energies (9 atoms, 5×5×5 k-mesh, bands at 70 k-points): 16 s on 16 vCPUs (Intel Xeon).", "Our DFT code, r²SCAN single point with density of states (9 atoms, 75 k-points, 600-point k-mesh for the density of states): 19 s on 4 vCPUs (Intel Xeon).", "Our DFT code, r²SCAN+SOC single point with density of states (9 atoms, 75 k-points, 600-point k-mesh for the density of states): 32 s on 16 vCPUs (Intel Xeon).", "Together these used 25 vCPU-minutes."]}}